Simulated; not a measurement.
{"formula": "CaSnO3", "space_group": "Pnma", "property": "Seebeck coefficient against doping and temperature", "of": {"carriers": "electrons"}, "method": {"name": "Boltzmann equation at a constant relaxation time, on r²SCAN's bands with spin–orbit coupling", "program": "The DFT code and BoltzTraP2 26.3.1", "known_error": "In our only tests with gaps over 1 eV in r²SCAN, on three oxides and TiCoSb, whose gaps reach 2.2 eV, it fell short of all 14 measured coefficients, typically by a third."}, "notes": ["BoltzTraP2 interpolated the bands from 148 k-points that symmetry leaves distinct, and misses further points near the edges by about 2 meV.", "Each mass is that of one parabolic band with as many electrons and the same conductivity or Seebeck coefficient.", "The values without an axis are for grains of all orientations side by side.", "While one sign of carrier conducts, the coefficient depends on how the relaxation time changes with energy, and not on its length. The second set of values has scattering in proportion to the density of states, which in doped crystals missed measurements by more, nearly always falling short, and sometimes had the wrong sign.", "The highest power factor is sought among the dopings of 10¹⁷ to 10²¹ per cm³ that give the coefficient the carriers' own sign, and leave the Fermi level within 0.5 eV of the gap.", "Doping only moves the Fermi level in the static crystal's bands, which is crude at 10²¹ per cm³. Phonon drag and polarons are left out, and whether the crystal can be so doped or so heated isn't calculated.", "The remaining notes are on the crystal's structure and ground state.", "The gap in r²SCAN is typically 20 to 30% too narrow, by our tests."], "caution": "Some of these results are doubtful; see the notes after them.", "structure": {"cell": {"a": 5.684, "b": 7.894, "c": 5.513}, "sites": [["Ca", "4c", 0.0533, 0.25, 0.4859], ["Sn", "4a", 0, 0, 0], ["O", "4c", 0.4615, 0.25, 0.6034], ["O", "8d", 0.2012, 0.5542, 0.6978]], "relaxed_in": "r²SCAN", "starting_structure": "a measured one from the Crystallography Open Database"}, "values": {"net_doping_per_cm3": [1e+18, 1e+19, 1e+20, 1e+21], "seebeck_coefficient_microvolt_per_K": {"300 K": [-380, -192, -58, null], "600 K": [-470, -276, -108, null], "900 K": [-524, -328, -148, null]}, "seebeck_coefficient_with_scattering_by_density_of_states_microvolt_per_K": {"300 K": [-331, -150, -36, null], "600 K": [-421, -229, -73, null], "900 K": [-473, -278, -106, null]}, "seebeck_coefficient_by_axis_microvolt_per_K": {"a": {"300 K": [-380, -192, -58, null], "600 K": [-470, -276, -108, null], "900 K": [-524, -328, -148, null]}, "b": {"300 K": [-380, -191, -58, null], "600 K": [-470, -275, -108, null], "900 K": [-523, -327, -147, null]}, "c": {"300 K": [-380, -192, -58, null], "600 K": [-471, -276, -109, null], "900 K": [-525, -328, -149, null]}}, "conductivity_over_relaxation_time_1e18_per_ohm_m_s": {"300 K": [0.067, 0.67, 6.3, null], "600 K": [0.065, 0.65, 6.2, null], "900 K": [0.063, 0.63, 6.1, null]}, "conductivity_over_relaxation_time_by_axis_1e18_per_ohm_m_s": {"a": {"300 K": [0.073, 0.72, 6.8, null], "600 K": [0.071, 0.7, 6.8, null], "900 K": [0.069, 0.68, 6.6, null]}, "b": {"300 K": [0.066, 0.65, 6.1, null], "600 K": [0.063, 0.63, 6.0, null], "900 K": [0.061, 0.61, 5.9, null]}, "c": {"300 K": [0.063, 0.62, 5.9, null], "600 K": [0.061, 0.61, 5.8, null], "900 K": [0.059, 0.59, 5.7, null]}}, "fermi_level_above_the_conduction_band_bottom_eV": {"300 K": [-0.05, 0.02, 0.18, null], "600 K": [-0.15, -0.02, 0.17, null], "900 K": [-0.28, -0.09, 0.15, null]}, "conductivity_mass_in_electron_masses": {"300 K": [0.42, 0.42, 0.45, null], "600 K": [0.43, 0.44, 0.45, null], "900 K": [0.45, 0.45, 0.46, null]}, "seebeck_mass_in_electron_masses": {"300 K": [0.41, 0.41, 0.42, null], "600 K": [0.42, 0.42, 0.43, null], "900 K": [0.42, 0.42, 0.43, null]}, "highest_power_factor_over_relaxation_time_1e10_W_per_m_K2_s": {"300 K": 2.7, "600 K": 7.4, "900 K": 13}, "doping_at_that_power_factor_per_cm3": {"300 K": 2e+19, "600 K": 7e+19, "900 K": 1e+20}, "seebeck_coefficient_at_that_power_factor_microvolt_per_K": {"300 K": -129, "600 K": -132, "900 K": -136}, "gap_of_these_bands_eV": 3.25}, "ground_state": {"method": "r²SCAN", "program": "dft", "energy_above_hull_meV_per_atom": 0, "magnetic_order": "none"}, "notes_on_the_results": {"notes": ["The bands have a gap of 3.25 eV, against a gap of 3.25 eV without spin–orbit coupling.", "Within 0.3 eV of their bottom, the conduction bands have minima at Γ (one valley).", "A null Seebeck coefficient at one doping is where the Fermi level would lie over 0.5 eV beyond the gap, which wasn't calculated."]}, "run_times": {"this_property": ["r²SCAN+SOC single point with band energies, 3 runs (20 atoms, 36 k-points): from 85 s (bands at 36 k-points) to 1.8 min (bands at 33 k-points) on 16 vCPUs, summing to 5.0 min.", "BoltzTraP2, band interpolation and Boltzmann transport (20 atoms, 20 bands, 148 irreducible k-points): 7 s on 4 vCPUs (Intel Xeon).", "BoltzTraP2, band interpolation and search for valleys (20 atoms, 20 bands, 148 irreducible k-points): 3 s on 4 vCPUs (Intel Xeon).", "Together these used 81 vCPU-minutes."]}}